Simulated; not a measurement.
{"formula": "C4H6O2N2", "space_group": "P2_1/c", "property": "Bader charges", "method": {"name": "r²SCAN+rVV10, with Bader's analysis of the density", "program": "our DFT code", "known_error": "In our tests on over 100 crystals, our DFT code's and VASP's mean charges of an element differed by 0.01 e in the median, and by about 0.3 e at most, in perchlorates, where our DFT code's match a calculation with all the electrons."}, "notes": ["Sites are numbered by element in the order of the structure's list, and are given only where an element's atoms differ by 0.05 e or more.", "A Bader charge is not an oxidation state: in a salt it's usually smaller, and in an alloy it also counts how the atoms share the space.", "Our own script averages the atoms' charges, and gives any maximum of the density on a bond between two like atoms of a non-metal or metalloid to those atoms.", "The remaining notes are on the crystal's structure and ground state.", "In a crystal of molecules, the gap in r²SCAN+rVV10 was typically 35 to 45% narrower than by G₀W₀ in our tests."], "structure": {"cell": {"a": 3.806, "b": 11.475, "c": 5.07, "beta": 94.91}, "sites": [["C", "4e", 0.0209, 0.1243, 0.4433], ["C", "4e", 0.2188, 0.0709, 0.6818], ["H", "4e", 0.1522, 0.6913, 0.9846], ["H", "4e", 0.2111, 0.17, 0.3305], ["H", "4e", 0.3266, 0.576, 0.3905], ["O", "4e", 0.409, 0.1347, 0.8327], ["N", "4e", 0.1849, 0.5428, 0.2245]], "relaxed_in": "r²SCAN+rVV10", "starting_structure": "a measured one from the Crystallography Open Database"}, "values": {"mean_charges_e": {"C": 0.94, "H": 0.24, "O": -1.26, "N": -1.34}, "charges_of_unlike_sites_e": {"C1": 0.34, "C2": 1.54, "H1": 0.09, "H2": 0.11, "H3": 0.51}, "mean_basin_volumes_Å3": {"C": 6.3, "H": 4.3, "O": 16.6, "N": 12.9}}, "ground_state": {"method": "r²SCAN+rVV10", "program": "our DFT code", "energy_above_hull_meV_per_atom": 145, "magnetic_order": "none"}, "run_times": {"this_property": ["Our DFT code, r²SCAN+rVV10 single point with Bader charges (28 atoms, 198 k-points): 22 s on 16 vCPUs (Intel Xeon)."]}}